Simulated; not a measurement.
{"formula": "MgZrNi2Sb2", "space_group": "I-42d", "property": "lattice thermal conductivity", "of": {"temperature_K": 300}, "method": {"name": "the phonons' Boltzmann equation with three-phonon, four-phonon and isotope scattering, and wave-like tunnelling between branches, on forces from r²SCAN", "program": "The DFT code, phono3py 4.13 and FourPhonon 1.3, with our own scripts for the force constants", "known_error": "In our test of r²SCAN near 300 K on 44 crystals that are bonded in three dimensions, it lay typically 13% above single crystals' measured values and 50% above polycrystals', and one in ten was off by a factor of 2."}, "notes": ["The crystal is taken as perfectly ordered, and any mixing of its elements on one kind of site, as in a solid solution, would usually lower the conductivity, and greatly if their masses differ widely.", "The conductivity is a mean over directions, for the perfect lattice as it is at 0 K, whether or not that survives to this temperature.", "The force constants were fitted to the forces in 118 randomly displaced supercells, with Born charges found by perturbation theory with r²SCAN.", "The strongest bonds set the cubic forces' share, which says little of a loosely held atom.", "The carriers' medians are weighted by the heat that each mode carries, and that of the free path needn't be the product of the other two. These medians follow whichever modes still carry the heat, so more scattering can raise them.", "Branches are counted from the lowest at each wavevector.", "The phonons' mesh has 810 wavevectors, and a listed mode's share of the heat is that of all its equivalent wavevectors together. The modes nearest Γ also stand for the longer waves that the mesh misses, so their shares, and those of the lowest frequencies, depend on the mesh.", "Tunnelling between branches is in the conductivity, and is left out of the shares of the heat and of the medians.", "Wavevectors q are in the reciprocal axes of the conventional cell.", "The values leave out spin–orbit coupling."], "caution": "The crystal's structure or ground state is in some doubt; see the notes after the results.", "structure": {"cell": {"a": 6.079, "c": 12.156}, "sites": [["Mg", "4a", 0, 0, 0], ["Zr", "4b", 0, 0, 0.5], ["Ni", "8d", 0.261, 0.25, 0.125], ["Sb", "8c", 0, 0, 0.2457]], "relaxed_in": "r²SCAN", "starting_structure": "a calculated one from the Open Quantum Materials Database"}, "values": {"conductivity_W_per_m_K": 8.3, "conductivity_by_axis_W_per_m_K": {"a": 8.6, "b": 8.6, "c": 7.9}, "isotopically_pure_conductivity_W_per_m_K": 8.5, "conductivity_in_100_nm_grains_W_per_m_K": 5.1, "conductivity_by_axis_within_one_100_nm_grain_W_per_m_K": {"a": 5.3, "b": 5.3, "c": 4.8}, "frequency_below_which_heat_is_carried_in_100_nm_grains_cm-1": {"50%": 83, "90%": 153}, "percent_of_heat_by_the_lowest_three_branches_in_100_nm_grains": 67, "lattice_thermal_diffusivity_mm2_per_s": 4.0, "isochoric_heat_capacity_MJ_per_m3_K": 2.07, "heat_carriers": {"median_free_path_nm": 48, "median_speed_km_per_s": 2.9, "median_lifetime_ps": 14, "percent_of_heat_capacity_that_carries_half_the_heat": 1.1}, "frequency_below_which_heat_is_carried_cm-1": {"50%": 68, "90%": 138}, "percent_of_heat_by_frequency_cm-1": {"0 to 20": 5, "20 to 40": 21, "40 to 60": 18, "60 to 80": 18, "80 to 100": 16, "100 to 120": 7, "120 to 140": 5, "140 to 160": 3, "160 to 180": 3, "over 180": 3}, "percent_of_heat_by_branch": {"1": 21, "2": 26, "3": 31, "4": 3, "5": 2, "6": 1, "7 to 36": 16}, "modes_that_carry_the_most_heat": [{"branch": 3, "at": "q = (1/9, 0, 0)", "equivalent_wavevectors": 4, "frequency_cm-1": 33, "speed_km_per_s": 5.4, "lifetime_ps": 82, "percent_of_heat": 5.1}, {"branch": 3, "at": "q = (1/9, 0, 1/5)", "equivalent_wavevectors": 8, "frequency_cm-1": 44, "speed_km_per_s": 5.2, "lifetime_ps": 37, "percent_of_heat": 3.5}, {"branch": 2, "at": "q = (1/9, 0, 1/5)", "equivalent_wavevectors": 8, "frequency_cm-1": 27, "speed_km_per_s": 3.2, "lifetime_ps": 75, "percent_of_heat": 2.7}, {"branch": 3, "at": "q = (0, 0, 1/5)", "equivalent_wavevectors": 2, "frequency_cm-1": 30, "speed_km_per_s": 5.4, "lifetime_ps": 96, "percent_of_heat": 2.6}, {"branch": 2, "at": "q = (1/9, 0, 0)", "equivalent_wavevectors": 4, "frequency_cm-1": 19, "speed_km_per_s": 3.0, "lifetime_ps": 95, "percent_of_heat": 1.9}, {"branch": 3, "at": "q = (2/9, 1/9, 1/5)", "equivalent_wavevectors": 16, "frequency_cm-1": 76, "speed_km_per_s": 4.7, "lifetime_ps": 16, "percent_of_heat": 1.9}, {"branch": 3, "at": "q = (1/9, 1/9, 1/5)", "equivalent_wavevectors": 8, "frequency_cm-1": 54, "speed_km_per_s": 5.1, "lifetime_ps": 22, "percent_of_heat": 1.8}, {"branch": 1, "at": "q = (1/9, 0, 1/5)", "equivalent_wavevectors": 8, "frequency_cm-1": 25, "speed_km_per_s": 3.0, "lifetime_ps": 56, "percent_of_heat": 1.8}], "heat_capacity_weighted_anharmonic_linewidth_percent_of_frequency": 0.67, "cubic_forces_at_classical_thermal_displacements_percent_of_harmonic": 14, "four_phonon_percent_of_heat_carrying_phonons_scattering": 3, "tunnelling_percent_of_conductivity": 3}, "ground_state": {"method": "r²SCAN", "program": "dft", "energy_above_hull_meV_per_atom": 0, "magnetic_order": "none"}, "notes_on_the_results": {"notes": ["The conductivity would be 4% higher without four-phonon scattering, and unchanged in the relaxation-time approximation.", "Our own correction for the longest sound waves, which phono3py's mesh samples poorly, gives 11% of the conductivity.", "The grains' walls are taken to scatter every phonon. The conductivity in grains includes 0.24 W/(m K) of tunnelling, which was calculated again with the walls' scattering added to the modes' widths. The values by axis within one grain include tunnelling.", "By the fitted force constants, the lowest optical mode at Γ is 110 cm⁻¹, moving the atoms mostly perpendicular to c, with 79% of its kinetic energy on Sb and 10% on Zr; and the lowest mode of the waves that double the cell, at the zone-boundary point q = (0, 0, 1), is 74 cm⁻¹, moving the atoms mostly perpendicular to c, with 57% of its kinetic energy on Sb, 21% on Ni and 16% on Zr. A mode can be low because its atoms are heavy, so these shares needn't show which atom is held most loosely.", "A separate calculation of its harmonic spectrum, by frozen waves, found no imaginary mode at its own wavevectors.", "The remaining notes are on the crystal's structure and ground state.", "Without spin–orbit coupling, a narrow gap in r²SCAN of a compound of Sb, Te, Hg or Tl can be too wide as well as too narrow."]}, "run_times": {"this_property": ["Drawing of randomly displaced supercells: 2 s on 4 vCPUs (AMD EPYC).", "r²SCAN single point, 122 runs: from 20 s (36 atoms, 32 k-points) to 2.2 min (60 atoms, 60 k-points) on 16 vCPUs, summing to 86 min.", "r²SCAN DFPT permittivity and Born charges with their ground state (12 atoms, 200 k-points, further k-points of its own for the field's response): 70 s on 16 vCPUs (AMD EPYC).", "phono3py and FourPhonon, phonon Boltzmann transport with three-phonon scattering and randomly sampled four-phonon processes, after a fit of force constants to given forces (12 atoms, 810 three-phonon q-points): 3.9 min on 16 vCPUs (AMD EPYC).", "Together these used 24 vCPU-hours."]}}